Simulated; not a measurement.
{"formula": "SrRhSn3", "space_group": "I4mm", "property": "orbital make-up of the electronic states", "method": {"name": "r²SCAN, with Löwdin's projections of the states", "program": "our DFT code", "known_error": "In our tests on 61 crystals, our DFT code and VASP agreed within 0.05 eV on a centre and 1 point on a share nine times in ten, but another choice of orbitals often changes a share by 10 to 60% of itself, and typically moves a centre by 0.1 eV, or by 0.3 for an early metal's d and 0.7 for a metal's p."}, "notes": ["Our DFT code projects the states on free atoms' orbitals, made orthogonal by Löwdin's method, and our own script averages over energy, so counts and shares are approximate.", "A shell's centre is the mean energy of the middle 80% of its filled states, over all its element's atoms, and its marks are the means around their 10% and 90% points. Its count includes its share of the bonds, so a formally empty shell has one too.", "Energies are from the Fermi level, and states are counted down to −12 eV, or −17 for Sn 5s and Sn 5p. A shell may have gaps between its marks, so its centre is a mean and needn't be a level. Weight in a distant band can pull a mark far out, and the centre too.", "Densities of states are of both spins, and are converged to about 5%, except beside narrow peaks and in dips. Those at the Fermi level are averaged over about 0.1 eV, so beside a steep edge they take in its tail.", "The rest of the states lies in shells that aren't named, such as most elements' outer s, or in no orbital, as between the atoms. Most metals' empty p shells aren't projected on, so their neighbours' counts and shares take in part of that weight.", "The empty d shell of Sr is projected on for the shares, and not for the counts.", "The d shell of Sr is wide enough to take in part of the neighbours' states, so its weight at the Fermi level can be too high.", "These states are calculated without spin–orbit coupling, which would split Sn 5p."], "structure": {"cell": {"a": 4.812, "c": 11.085}, "sites": [["Sr", "2a", 0, 0, 0], ["Rh", "2a", 0, 0, 0.3459], ["Sn", "2a", 0, 0, 0.5756], ["Sn", "4b", 0, 0.5, 0.2501]], "relaxed_in": "r²SCAN", "starting_structure": "a calculated one from the Alexandria database"}, "values": {"filled_shells": {"Rh 4d": {"electrons_per_atom": 8.6, "centre_eV": -2.45, "lower_mark_eV": -4.0, "upper_mark_eV": -1.0}, "Sn 5s": {"electrons_per_atom": 1.5, "centre_eV": -7.21, "lower_mark_eV": -9.7, "upper_mark_eV": -2.6}, "Sn 5p": {"electrons_per_atom": 2.8, "centre_eV": -2.79, "lower_mark_eV": -6.8, "upper_mark_eV": -0.6}}, "states_at_the_fermi_level_per_eV_per_atom": 0.35, "mean_states_per_eV_per_atom_in_ranges_from_the_fermi_level": {"−1.5 to 0 eV": 0.59, "−0.3 to 0 eV": 0.49, "0 to 0.3 eV": 0.33, "0 to 1.5 eV": 0.29}, "shares_at_the_fermi_level_percent": {"Sn 5p": 49, "Rh 4d": 22, "Sr 4d": 14, "Sn 5s": 10, "the rest": 6}, "states_at_the_fermi_level_per_eV_per_atom_of_its_element": {"Sr 4d": 0.24, "Rh 4d": 0.38, "Sn 5s": 0.057, "Sn 5p": 0.29}}, "ground_state": {"method": "r²SCAN", "program": "our DFT code", "energy_above_hull_meV_per_atom": 8, "magnetic_order": "none"}, "notes_on_the_results": {"notes": ["Within 1.5 eV of the Fermi level the density of states, per eV and atom and averaged over about 0.1 eV, is highest (0.76) at the lower end of that range. Within 1.5 eV of the Fermi level it is lowest (0.19) at +1.40 eV."]}, "run_times": {"this_property": ["Our DFT code, r²SCAN single point with density of states, 2 runs (5 atoms, 8×8×8 k-mesh, 15×15×15 k-mesh for the density of states): 60 to 64 s each on 4 vCPUs (AMD EPYC).", "Of these, the runs added for the analysis of the shells (methods run: r²SCAN) used 4.3 vCPU-minutes.", "Of these, the runs added for the analysis of the Fermi level (methods run: r²SCAN) used 4.0 vCPU-minutes.", "A calculation may also rest on runs that weren't added for it."]}}